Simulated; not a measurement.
{"series": "elimination from an adsorbed fragment, as the crystal changes (reaction: Ga(CH₃)₂* + H* → GaCH₃* + CH₄(g); face: (10-10); cover of the other sites: none; site: two bonded surface atoms; group's atom: the anion)", "what_changes": "the crystal", "about": "These values are gathered from the members' own records, and the series may have further members that aren't given here. A pair of members is compared in the methods that have both. The methods disagree on it if two put it in opposite orders, each by more than any stated margin, and it's otherwise too close to tell if one is within that margin. Signs are counted likewise. A percentage is null where the mean size is within the margin. Agreement between methods doesn't show that they're right.", "quantities": [{"quantity": "the barrier from the lowest earlier minimum on the surface to the saddle, in eV", "methods_and_checks": ["Plane-wave PAW DFT on slabs in the DFT code, with no zero-point terms. A learned potential proposed the structures, r²SCAN+rVV10 converged them, and any other method is a single point on those. This sort of step hasn't been checked against measurements. Where 17 of our saddles' energies from the gas were set against experiments, mostly for small molecules on silicon and metals, r²SCAN+rVV10 was off by 0.38 eV on average (70% of their mean size), and too low in 16. On the same structures the error was 0.30 eV (55%) in rev-vdW-DF2, 0.28 eV (51%) in RPBE. RPBE has no dispersion term, so can put a state that dispersion binds, as it does a large adsorbed molecule, far too high. The methods' agreement is therefore also counted without it."], "members": [{"member": "AlN, at two bonded surface atoms (Al–H and N–Ga(CH₃)₂)", "note": "Its own record lists a doubt. In its lowest product a fragment is also bonded to a further atom of the surface, and other members may have missed such a form.", "r²SCAN+rVV10": 1.61, "HSE06-D3(BJ)": 1.67, "rev-vdW-DF2": 1.48, "RPBE": 1.56, "ωB97M-V": 1.9}, {"member": "GaN, at two bonded surface atoms (Ga–H and N–Ga(CH₃)₂)", "note": "In its lowest product a fragment is also bonded to a further atom of the surface, and other members may have missed such a form.", "r²SCAN+rVV10": 2.28, "HSE06-D3(BJ)": 2.36, "rev-vdW-DF2": 2.14, "RPBE": 2.06, "ωB97M-V": 2.67}, {"member": "InN, at two bonded surface atoms (In–H and N–Ga(CH₃)₂)", "note": "Its own record lists a doubt. In its lowest product a fragment is also bonded to a further atom of the surface, and other members may have missed such a form.", "r²SCAN+rVV10": 1.79, "HSE06-D3(BJ)": 2.01, "rev-vdW-DF2": 1.59, "RPBE": 1.63}], "agreement": {"margin": 0.03, "all methods but RPBE": {"on_each_member's_sign": {"agree": 3, "disagree": 0}, "on_each_pair's_order": {"agree": 3, "disagree": 0}}, "all methods": {"on_each_member's_sign": {"agree": 3, "disagree": 0}, "on_each_pair's_order": {"agree": 3, "disagree": 0}}, "HSE06-D3(BJ) against r²SCAN+rVV10": {"on_each_member's_sign": {"agree": 3, "disagree": 0}, "on_each_pair's_order": {"agree": 3, "disagree": 0}, "mean_difference": 0.12, "mean_absolute_difference_as_percent_of_the_mean_size": 6.3, "mean_absolute_difference_in_changes_between_members_as_percent_of_their_mean_size": 23.9}, "rev-vdW-DF2 against r²SCAN+rVV10": {"on_each_member's_sign": {"agree": 3, "disagree": 0}, "on_each_pair's_order": {"agree": 3, "disagree": 0}, "mean_difference": -0.157, "mean_absolute_difference_as_percent_of_the_mean_size": 8.3, "mean_absolute_difference_in_changes_between_members_as_percent_of_their_mean_size": 10.4}, "ωB97M-V against r²SCAN+rVV10": {"on_each_member's_sign": {"agree": 2, "disagree": 0}, "on_each_pair's_order": {"agree": 1, "disagree": 0}, "mean_difference": 0.34, "mean_absolute_difference_as_percent_of_the_mean_size": 17.5, "mean_absolute_difference_in_changes_between_members_as_percent_of_their_mean_size": 14.9}, "RPBE against r²SCAN+rVV10": {"on_each_member's_sign": {"agree": 3, "disagree": 0}, "on_each_pair's_order": {"agree": 3, "disagree": 0}, "mean_difference": -0.143, "mean_absolute_difference_as_percent_of_the_mean_size": 7.6, "mean_absolute_difference_in_changes_between_members_as_percent_of_their_mean_size": 25.4}}}, {"quantity": "the largest rise on the whole way from the reactants to the products, any desorption included, in eV", "methods_and_checks": ["Plane-wave PAW DFT on slabs in the DFT code, with no zero-point terms. A learned potential proposed the structures, r²SCAN+rVV10 converged them, and any other method is a single point on those. This sort of step hasn't been checked against measurements. Where 17 of our saddles' energies from the gas were set against experiments, mostly for small molecules on silicon and metals, r²SCAN+rVV10 was off by 0.38 eV on average (70% of their mean size), and too low in 16. On the same structures the error was 0.30 eV (55%) in rev-vdW-DF2, 0.28 eV (51%) in RPBE. RPBE has no dispersion term, so can put a state that dispersion binds, as it does a large adsorbed molecule, far too high. The methods' agreement is therefore also counted without it."], "members": [{"member": "AlN, at two bonded surface atoms (Al–H and N–Ga(CH₃)₂)", "note": "Its own record lists a doubt. In its lowest product a fragment is also bonded to a further atom of the surface, and other members may have missed such a form.", "r²SCAN+rVV10": 1.61, "HSE06-D3(BJ)": 1.67, "rev-vdW-DF2": 1.48, "RPBE": 1.56, "ωB97M-V": 1.9}, {"member": "GaN, at two bonded surface atoms (Ga–H and N–Ga(CH₃)₂)", "note": "In its lowest product a fragment is also bonded to a further atom of the surface, and other members may have missed such a form.", "r²SCAN+rVV10": 2.28, "HSE06-D3(BJ)": 2.36, "rev-vdW-DF2": 2.14, "RPBE": 2.06, "ωB97M-V": 2.67}, {"member": "InN, at two bonded surface atoms (In–H and N–Ga(CH₃)₂)", "note": "Its own record lists a doubt. In its lowest product a fragment is also bonded to a further atom of the surface, and other members may have missed such a form.", "r²SCAN+rVV10": 1.79, "HSE06-D3(BJ)": 2.01, "rev-vdW-DF2": 1.59, "RPBE": 1.63}], "agreement": {"margin": 0.03, "all methods but RPBE": {"on_each_member's_sign": {"agree": 3, "disagree": 0}, "on_each_pair's_order": {"agree": 3, "disagree": 0}}, "all methods": {"on_each_member's_sign": {"agree": 3, "disagree": 0}, "on_each_pair's_order": {"agree": 3, "disagree": 0}}, "HSE06-D3(BJ) against r²SCAN+rVV10": {"on_each_member's_sign": {"agree": 3, "disagree": 0}, "on_each_pair's_order": {"agree": 3, "disagree": 0}, "mean_difference": 0.12, "mean_absolute_difference_as_percent_of_the_mean_size": 6.3, "mean_absolute_difference_in_changes_between_members_as_percent_of_their_mean_size": 23.9}, "rev-vdW-DF2 against r²SCAN+rVV10": {"on_each_member's_sign": {"agree": 3, "disagree": 0}, "on_each_pair's_order": {"agree": 3, "disagree": 0}, "mean_difference": -0.157, "mean_absolute_difference_as_percent_of_the_mean_size": 8.3, "mean_absolute_difference_in_changes_between_members_as_percent_of_their_mean_size": 10.4}, "ωB97M-V against r²SCAN+rVV10": {"on_each_member's_sign": {"agree": 2, "disagree": 0}, "on_each_pair's_order": {"agree": 1, "disagree": 0}, "mean_difference": 0.34, "mean_absolute_difference_as_percent_of_the_mean_size": 17.5, "mean_absolute_difference_in_changes_between_members_as_percent_of_their_mean_size": 14.9}, "RPBE against r²SCAN+rVV10": {"on_each_member's_sign": {"agree": 3, "disagree": 0}, "on_each_pair's_order": {"agree": 3, "disagree": 0}, "mean_difference": -0.143, "mean_absolute_difference_as_percent_of_the_mean_size": 7.6, "mean_absolute_difference_in_changes_between_members_as_percent_of_their_mean_size": 25.4}}}, {"quantity": "the reaction energy, in eV", "methods_and_checks": ["Plane-wave PAW DFT on slabs in the DFT code, with no zero-point terms. A learned potential proposed the structures, r²SCAN+rVV10 converged them, and any other method is a single point on those. This sort of step hasn't been checked against measurements. Where 17 of our saddles' energies from the gas were set against experiments, mostly for small molecules on silicon and metals, r²SCAN+rVV10 was off by 0.38 eV on average (70% of their mean size), and too low in 16. On the same structures the error was 0.30 eV (55%) in rev-vdW-DF2, 0.28 eV (51%) in RPBE. RPBE has no dispersion term, so can put a state that dispersion binds, as it does a large adsorbed molecule, far too high. The methods' agreement is therefore also counted without it."], "members": [{"member": "AlN, at two bonded surface atoms (Al–H and N–Ga(CH₃)₂)", "note": "Its own record lists a doubt. In its lowest product a fragment is also bonded to a further atom of the surface, and other members may have missed such a form.", "r²SCAN+rVV10": 0.51, "HSE06-D3(BJ)": 0.54, "rev-vdW-DF2": 0.28, "RPBE": -0.15, "ωB97M-V": 0.51}, {"member": "GaN, at two bonded surface atoms (Ga–H and N–Ga(CH₃)₂)", "note": "In its lowest product a fragment is also bonded to a further atom of the surface, and other members may have missed such a form.", "r²SCAN+rVV10": 0.36, "HSE06-D3(BJ)": 0.37, "rev-vdW-DF2": 0.13, "RPBE": -0.39, "ωB97M-V": 0.46}, {"member": "InN, at two bonded surface atoms (In–H and N–Ga(CH₃)₂)", "note": "Its own record lists a doubt. In its lowest product a fragment is also bonded to a further atom of the surface, and other members may have missed such a form.", "r²SCAN+rVV10": 0.02, "HSE06-D3(BJ)": 0.08, "rev-vdW-DF2": -0.19, "RPBE": -0.67}], "agreement": {"margin": 0.03, "all methods but RPBE": {"on_each_member's_sign": {"agree": 2, "disagree": 1}, "on_each_pair's_order": {"agree": 3, "disagree": 0}}, "all methods": {"on_each_member's_sign": {"agree": 0, "disagree": 3}, "on_each_pair's_order": {"agree": 3, "disagree": 0}}, "HSE06-D3(BJ) against r²SCAN+rVV10": {"on_each_member's_sign": {"agree": 2, "disagree": 0, "too_close_to_tell": 1}, "on_each_pair's_order": {"agree": 3, "disagree": 0}, "mean_difference": 0.0333, "mean_absolute_difference_as_percent_of_the_mean_size": 11.2, "mean_absolute_difference_in_changes_between_members_as_percent_of_their_mean_size": 10.2}, "rev-vdW-DF2 against r²SCAN+rVV10": {"on_each_member's_sign": {"agree": 2, "disagree": 0, "too_close_to_tell": 1}, "on_each_pair's_order": {"agree": 3, "disagree": 0}, "mean_difference": -0.223, "mean_absolute_difference_as_percent_of_the_mean_size": 75.3, "mean_absolute_difference_in_changes_between_members_as_percent_of_their_mean_size": 4.1}, "ωB97M-V against r²SCAN+rVV10": {"on_each_member's_sign": {"agree": 2, "disagree": 0}, "on_each_pair's_order": {"agree": 1, "disagree": 0}, "mean_difference": 0.05, "mean_absolute_difference_as_percent_of_the_mean_size": 11.5, "mean_absolute_difference_in_changes_between_members_as_percent_of_their_mean_size": 66.7}, "RPBE against r²SCAN+rVV10": {"on_each_member's_sign": {"agree": 0, "disagree": 2, "too_close_to_tell": 1}, "on_each_pair's_order": {"agree": 3, "disagree": 0}, "mean_difference": -0.7, "mean_absolute_difference_as_percent_of_the_mean_size": 236.0, "mean_absolute_difference_in_changes_between_members_as_percent_of_their_mean_size": 18.4}}}]}